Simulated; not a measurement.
{"formula": "NiIr2", "space_group": "C2/m", "property": "magnetic moments under pressure", "method": {"name": "r²SCAN, from cells of slightly less and more volume with the shape and atoms relaxed, at 0 K", "program": "dft", "known_error": "In our tests of r²SCAN on three strongly magnetic metals, the net moment's fall with pressure was within 12% of the measured one in two of them, but three times too small in YFe₂, and in 29 crystals whose d ln m/d ln V was 1 or more, another meta-GGA found no magnetic order in half, and typically differed by a factor of two in the rest."}, "notes": ["The values leave out spin–orbit coupling.", "The remaining notes are on the crystal's structure and ground state.", "r²SCAN can give a metal moments that are too large, or that the real one lacks, and can choose the wrong order."], "caution": "The crystal's structure or ground state is in some doubt; see the notes after the results.", "values": {"log_moment_slope_with_log_volume": 6.74, "hydrostatic_bulk_modulus_GPa": 304}, "structure": {"cell": {"a": 9.675, "b": 2.704, "c": 6.29, "beta": 105.87}, "sites": [["Ni", "4i", 0.1924, 0, 0.1366], ["Ir", "4i", 0.1404, 0, 0.5332], ["Ir", "4i", 0.4715, 0, 0.1888]], "relaxed_in": "r²SCAN", "starting_structure": "a calculated one from the Alexandria database"}, "ground_state": {"method": "r²SCAN", "program": "dft", "energy_above_hull_meV_per_atom": 78, "magnetic_order": "antiferromagnetic", "kind_of_order_is_decided_in_this_method": false}, "notes_on_the_results": {"notes": ["With 2% less and more volume (steps of 0.02 in ln V), and the shape and atoms relaxed, in the same magnetic order, the pressure changes by +6.40 and −5.76 GPa, which is a bulk modulus of 304 GPa. Each 1% of volume changes a by 0.33%, b by 0.33% and c by 0.31%, and the angles too.", "The integral of the spin density's size, which is 0.31 μB per atom, changes by −14.07% when squeezed and by +12.88% when stretched, so d ln m/d ln V is 6.74.", "The remaining notes are on the crystal's structure and ground state.", "Another structure of this formula, one from Alexandria in space group Immm, lies 71 meV per atom below the crystal.", "The magnetic order is undecided, since the lowest states are too close to rank with confidence."]}, "run_times": {"this_property": ["r²SCAN relaxation in a fixed cell, 7 runs (12 atoms, 576 k-points, spin-polarised): from 63 s (4 steps) to 2.4 min (3 steps) on 16 vCPUs (Intel Xeon), summing to 11 min."]}}